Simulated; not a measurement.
{"formula": "RbCdIn2Br5", "space_group": "I4/mcm", "property": "Bader charges", "method": {"name": "r²SCAN+rVV10, with Bader's analysis of the density", "program": "our DFT code", "known_error": "In our tests on over 100 crystals, our DFT code's and VASP's mean charges of an element differed by 0.01 e in the median, and by about 0.3 e at most, in perchlorates, where our DFT code's match a calculation with all the electrons."}, "notes": ["Sites are numbered by element in the order of the structure's list, and are given only where an element's atoms differ by 0.05 e or more.", "A Bader charge is not an oxidation state: in a salt it's usually smaller, and in an alloy it also counts how the atoms share the space.", "Our own script averages the atoms' charges, and gives any maximum of the density on a bond between two like atoms of a non-metal or metalloid to those atoms.", "The remaining notes are on the crystal's structure and ground state.", "The gap of a halide in r²SCAN+rVV10 is typically 25 to 35% too narrow, by our tests."], "values": {"mean_charges_e": {"Rb": 0.85, "Cd": 0.99, "In": 0.74, "Br": -0.66}, "charges_of_unlike_sites_e": {"Br1": -0.71, "Br2": -0.65}, "mean_basin_volumes_Å3": {"Rb": 27.4, "Cd": 20.0, "In": 28.3, "Br": 36.3}}, "structure": {"cell": {"a": 8.399, "c": 16.193}, "sites": [["Rb", "4a", 0, 0, 0.25], ["Cd", "4b", 0, 0.5, 0.25], ["In", "8h", 0.1487, 0.6487, 0], ["Br", "4c", 0, 0, 0], ["Br", "16l", 0.1704, 0.6704, 0.3518]], "relaxed_in": "r²SCAN+rVV10", "starting_structure": "a calculated one from the Alexandria database"}, "ground_state": {"method": "r²SCAN+rVV10", "program": "our DFT code", "energy_above_hull_meV_per_atom": 31, "magnetic_order": "none"}, "run_times": {"this_property": ["Our DFT code, r²SCAN+rVV10 single point with Bader charges (18 atoms, 75 k-points): 72 s on 4 vCPUs (Intel Xeon)."]}}